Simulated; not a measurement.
{"formula": "RbIO3", "space_group": "R3m", "property": "electronic permittivity and Born charges", "method": {"name": "HSE06 perturbation theory, with the ions held, on the structure from r²SCAN", "program": "dft", "known_error": "In our tests of HSE06 on 19 crystals without moments, the electronic permittivity was typically 2% from the measured one, and at worst 35% too low."}, "notes": ["The indices and the reflectance, at normal incidence, hold well below the gap and above the vibrations, and the polarisability is by Clausius and Mossotti's relation. A single permittivity is a mean over directions, and the single index and the reflectance follow from the mean electronic permittivity. The principal indices are listed lowest first, and the birefringence is their spread.", "Tensors have x along a and y in the plane of a and b, and a Born tensor is that of the atom at its site's listed position, with a row for each direction of the field.", "The structure's stability wasn't tested in HSE06.", "The values leave out spin–orbit coupling.", "The remaining notes are on the crystal's structure and ground state.", "The gap in r²SCAN is typically 20 to 30% too narrow, by our tests.", "With spin–orbit coupling a gap in r²SCAN is usually too narrow, so it needn't be nearer the real one than the gap without."], "structure": {"cell": {"a": 6.404, "c": 7.915}, "sites": [["Rb", "3a", 0, 0, 0], ["I", "3a", 0, 0, 0.4878], ["O", "9b", 0.1445, 0.8555, 0.3796]], "relaxed_in": "r²SCAN", "starting_structure": "a calculated one from the Materials Project"}, "values": {"electronic_permittivity": 3.17, "refractive_index": 1.78, "principal_refractive_indices": [1.692, 1.821, 1.821], "birefringence": 0.129, "reflectance_below_the_gap": 0.079, "electronic_polarisability_Å3_per_formula_unit": 9.38, "electronic_permittivity_tensor": [[3.32, 0, 0], [0, 3.32, 0], [0, 0, 2.86]], "born_charges_e": [{"site": "Rb", "mean": 1.27, "tensor": [[1.28, 0, 0], [0, 1.28, 0], [0, 0, 1.24]]}, {"site": "I", "mean": 3.55, "tensor": [[3.95, 0, 0], [0, 3.95, 0], [0, 0, 2.75]]}, {"site": "O", "mean": -1.61, "tensor": [[-2.13, 0.66, 0.93], [0.66, -1.36, -0.54], [0.33, -0.19, -1.33]]}]}, "ground_state": {"method": "r²SCAN", "program": "dft", "energy_above_hull_meV_per_atom": 0, "magnetic_order": "none"}, "run_times": {"this_property": ["HSE06 single point (5 atoms, 32 k-points): 8 s on 16 vCPUs (AMD EPYC).", "HSE06 DFPT permittivity and Born charges with their ground state (5 atoms, 32 k-points, further k-points of its own for the field's response): 23 s on 16 vCPUs (AMD EPYC).", "Together these used 8.3 vCPU-minutes."]}}